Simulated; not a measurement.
{"formula": "LiNpSn2Br8", "space_group": "P2/m", "property": "electric field gradients and quadrupole couplings", "method": {"name": "r²SCAN+U (U = 1 eV on Np)", "program": "dft", "known_error": "In our tests on 74 crystals, none a known magnet or with a U, 83 quadrupole couplings lay typically 10% from the measured ones, but small ones can be far off, and in four salts with nearly degenerate d orbitals Fe's Mössbauer splittings were mostly 1.6 to 3 times too large."}, "notes": ["The gradients are for atoms at rest. Vzz is the tensor's principal value of largest size. A coupling is the size of eQVzz/h, for the isotope's tabulated quadrupole moment Q (Stone, IAEA, INDC(NDS)-0833, 2021). A site's number counts its element's sites in the structure's order.", "Spin–orbit coupling is left out, which can move the gradients at and beside Np and Sn. In our tests it moved some heavy elements' by next to nothing, and Bi's in Bi₂Se₃ by over half.", "The gradients are those of the magnetic state, whose order, uneven filling of the orbitals or slight distortion can give a site a gradient or an asymmetry that the structure's symmetry forbids. Where it makes a site's atoms differ, the largest is given. An NQR line leaves out the hyperfine field of that order, which would split it.", "The remaining notes are on the crystal's structure and ground state.", "The ground state's moments on neptunium are the spins alone, without the orbital moments that spin–orbit coupling brings. The real moments on neptunium, and their order, may be quite different, or they may vanish.", "With spin–orbit coupling a gap in r²SCAN+U is usually too narrow, so it needn't be nearer the real one than the gap without.", "r²SCAN+U can choose the wrong magnetic order, or give one to a crystal that really has none."], "caution": "Some of these results are doubtful; see the notes after them.", "structure": {"cell": {"a": 6.722, "b": 8.509, "c": 7.158, "beta": 92.54}, "sites": [["Li", "1a", 0, 0, 0], ["Np", "1b", 0, 0.5, 0], ["Sn", "2l", 0.5, 0.2383, 0.5], ["Br", "2m", 0.2633, 0, 0.6566], ["Br", "2n", 0.2363, 0.5, 0.671], ["Br", "4o", 0.2334, 0.2351, 0.1502]], "relaxed_in": "r²SCAN+U (U = 1 eV on Np)", "starting_structure": "a calculated one from the Alexandria database"}, "values": {"sites": {"Li": {"Vzz_1e21_V_per_m2": 0.09, "asymmetry": 0.06, "isotope": "7Li", "quadrupole_coupling_size_MHz": 0.087, "highest_NQR_line_MHz": 0.043}, "Np": {"Vzz_1e21_V_per_m2": null}, "Sn": {"Vzz_1e21_V_per_m2": 4.48, "asymmetry": 0.9}, "Br1": {"Vzz_1e21_V_per_m2": -21.8, "asymmetry": 0.22, "Vzz_axis": "at 88° to its shortest bond (to Sn)", "isotope": "79Br", "quadrupole_coupling_size_MHz": 163, "highest_NQR_line_MHz": 81.9}, "Br2": {"Vzz_1e21_V_per_m2": -12.6, "asymmetry": 0.68, "Vzz_axis": "at 80° to its shortest bond (to Np)", "isotope": "79Br", "quadrupole_coupling_size_MHz": 94.0, "highest_NQR_line_MHz": 50.5}, "Br3": {"Vzz_1e21_V_per_m2": -13.7, "asymmetry": 0.97, "Vzz_axis": "at 78° to its shortest bond (to Li)", "isotope": "79Br", "quadrupole_coupling_size_MHz": 102, "highest_NQR_line_MHz": 58.6}}}, "ground_state": {"method": "r²SCAN+U", "program": "dft", "energy_above_hull_meV_per_atom": 48, "magnetic_order": "ferromagnetic", "kind_of_order_is_decided_in_this_method": false}, "notes_on_the_results": {"notes": ["In 10²¹ V/m², Vzz comes out as +16.4 (asymmetry 0.74) at Np. That isn't given as a value, since the f shell may be partly filled, and this calculation can't be relied on for which of its orbitals are filled.", "By Löwdin's projections, Br1's p orbital along the axis of Vzz holds 1.94 electrons, and the two across it 1.72 each on average; Br2's p orbital along the axis of Vzz holds 1.89 electrons, and the two across it 1.75 each on average; Br3's p orbital along the axis of Vzz holds 1.90 electrons, and the two across it 1.77 each on average. These counts move charge from anions to cations, so they compare only between sites with like neighbours, and to about 0.03 electron. In our tests such counts followed large changes of a gradient, but not always those of about 10%.", "Where the asymmetry is near 1, Vzz's sign and axis say little.", "The remaining notes are on the crystal's structure and ground state.", "The magnetic order is undecided, since the lowest states are too close to rank with confidence.", "The gap depends on the order: in r²SCAN+U and on the same k-points, another state, with opposed spins and no net moment, has a gap that is 0.12 eV wider.", "The electrons with a U may settle in several states, and this is the lowest that a search found in this cell."]}, "run_times": {"this_property": ["r²SCAN+U single point with electric field gradients (12 atoms, 96 k-points, spin-polarised): 25 s on 16 vCPUs (AMD EPYC).", "r²SCAN+U single point (12 atoms, 96 k-points, spin-polarised): 29 s on 16 vCPUs (AMD EPYC).", "Together these used 14 vCPU-minutes."]}}